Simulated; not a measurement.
{"stack_from_the_bottom_up": "TiN(001) | MoSi2(110)", "subject": "The electrical resistance and the adhesion of a clean, sharp join of two conductors, as at the floor of a via in a chip's wiring.", "series": ["Sharp joins of MoSi2 and TiN (what changes is their faces or their orientation, and with those the strains of the match)", "Sharp joins with TiN(001) (what changes is the other conductor, and with it the match of the lattices)", "Sharp joins with MoSi2(110) (what changes is the other conductor, and with it the match of the lattices)"], "method": {"structure": "Plane-wave PAW r²SCAN in our DFT code, at 0 K, with a smooth cutoff centred on 510 eV and no spin–orbit coupling. The slab has 210 atoms and 107 Å², with vacuum beyond it and a dipole correction. Its crystals share one plane lattice, at which each bulk was relaxed along the normal. Each lead's outer planes keep that bulk's spacing, and the upper ones move as one block. The rest was relaxed with 10 k-points in the plane and 0.2 eV of Gaussian smearing, without spin.", "search": "The learned potentials PET-MAD-XS and PET-MAD proposed forms, in 360 relaxations and short anneals. Those varied each crystal's translation and twin, and the number of each lead's atoms at its face (by whole formula units), which come from or go to its bulk. 2 of 2 independent searches ended within 0.01 J/m² of PET-MAD's lowest. r²SCAN relaxed 5 forms, and the lowest that kept both leads' crystals whole is given. The faces, their terminations and orientation, and the repeat were chosen, and not searched. The interfaces were kept sharp, so mixing and reaction weren't tried.", "resistance": "Landauer transmission at zero bias between two semi-infinite perfect crystals, from plane-wave PAW DFT in our DFT code, in r²SCAN, PBEsol and LAK (the meta-GGA of Lebeda, Aschebrock and Kümmel), all on one structure. The junction's potential comes from a slab of 420 atoms, with about 15 Å or more of each crystal, k-points that span 38 Å or more, a Gaussian smearing of 0.1 eV and no search for lower electronic states. Each crystal's potential comes from a bulk run of its own. The plane waves fade out smoothly around 510 eV in r²SCAN, 480 eV in PBEsol and 570 eV in LAK. The conductance per area, G, is averaged over the electrons' energies at 300 K, with the atoms at rest, and is summed over 50 inequivalent k-points in r²SCAN, on a fixed mesh of 12×8. With G₁ and G₂ the perfect crystals' ballistic conductances, the specific resistance is 1/G − (1/G₁ + 1/G₂)/2, a formula that takes the arriving electrons' directions to be randomised. 1 fΩ m² is 10⁻¹⁵ Ω m².", "adhesion": "The work of adhesion parts two materials. A bare lead is left with a perfect, pure face, for which any atoms come from or go to its bulk. Each half keeps the stack's plane lattice, and was shaken and relaxed by r²SCAN, with no search for reconstructions. The energies are single points with 18 k-points and 0.15 eV of smearing, extrapolated to none, each with a search for lower electronic states, which tries other magnetic orders in r²SCAN only. PBEsol and RPBE use r²SCAN's structures, scaled evenly to their own mean volume of the two leads."}, "checks_and_errors": {"resistance": "This method missed its lab check. On sharp joins of 27 pairs of elemental metals, the main method differed from the resistances measured in cold, mostly sputtered multilayers by a factor of 1.8 on average, with 16 too high, and several off by over threefold. A magnet counted by a quarter of the sum of its two spins' resistances. Without the 4 pairs that mix most in those samples the mean factor was 1.6. Where two pairs' measurements differ by over 75%, it ordered them rightly 83% of the time. Through a layer of h-BN it was many orders of magnitude under the one measurement, whose transferred sheet may not have been in clean contact. We found no usable measurement for a conducting liner, a residue or a compound's join. As a second code, SIESTA with TBtrans repeated 88 of our smaller junctions in PBEsol, on the same structures and by the same formula. Of those, 53 had a liner or residue, and 81 were drawn at random. It gave no result on 2 more. It hadn't finished 2 more. Our DFT code's whole resistance differed from SIESTA's by a median 1.9%, and by at most 17%.", "adhesion": "Works of adhesion missed our lab check, on 12 similar pairs, nearly all with Cu. Clean cells at 0 K differed from the measurements, most of which were made hot, by 99% of their size on average (10 too high).", "our_tests_of_these_stacks": "In 12 stacks, longer leads with refined k-points moved the resistance by under 4%, but by 9% through graphene. In eight, denser k-points moved the work by under 1%. Relaxing 4 Å more of each lead moved the work by up to 3%, and the resistance by up to 4% in six joins and by 5, 9 and 21% through three crystalline films. In 12 joins drawn at random, a search of twice the effort from another seed found a form over 0.01 J/m² lower once, by 0.02 J/m². Another orientation can change both values far more. ", "limits": "A real join is often rough, mixed or contaminated. A small repeat has no widely spaced misfit dislocations, and fixes the crystals' orientation and strain."}, "layers_in_r²SCAN": {"lower TiN": {"crystal": "rock salt", "surface_cells": 12, "principal_strains_in_the_plane_percent": [1.3, -1.9], "strain_along_the_normal_percent": 0.1}, "upper MoSi2": {"crystal": "C11b", "surface_cells": 6, "principal_strains_in_the_plane_percent": [2.0, -1.3], "strain_along_the_normal_percent": 0.0, "least_angle_between_its_closest_rows_of_metal_or_Si_atoms_and_those_of_the_crystal_below_deg": 3}, "atoms_added_to_the_lower_and_the_upper_lead's_perfect_face": [0, 0]}, "resistance": {"by_method": {"r²SCAN": {"specific_resistance_fOhm_m2": 8.19, "conductance_per_fOhm_m2": 0.07585, "perfect_crystal's_ballistic_conductance_per_fOhm_m2": {"lower TiN": 1.13, "upper MoSi2": 0.11}, "percent_of_channels_reflected": {"lower TiN": 93.3, "upper MoSi2": 30.9}, "percent_that_must_reflect_for_want_of_a_channel_at_the_same_wavevector_of_this_cell": {"lower TiN": 90.0, "upper MoSi2": 0.0}, "change_in_the_resistance_on_every_other_k_point_percent": 0.6}, "PBEsol": {"specific_resistance_fOhm_m2": 7.58, "conductance_per_fOhm_m2": 0.08122, "perfect_crystal's_ballistic_conductance_per_fOhm_m2": {"lower TiN": 1.12, "upper MoSi2": 0.117}, "percent_of_channels_reflected": {"lower TiN": 92.7, "upper MoSi2": 30.4}, "percent_that_must_reflect_for_want_of_a_channel_at_the_same_wavevector_of_this_cell": {"lower TiN": 90.0, "upper MoSi2": 0.0}, "change_in_the_resistance_on_every_other_k_point_percent": 0.1}, "LAK": {"specific_resistance_fOhm_m2": 8.93, "conductance_per_fOhm_m2": 0.07009, "perfect_crystal's_ballistic_conductance_per_fOhm_m2": {"lower TiN": 1.13, "upper MoSi2": 0.102}, "percent_of_channels_reflected": {"lower TiN": 93.8, "upper MoSi2": 31.3}, "percent_that_must_reflect_for_want_of_a_channel_at_the_same_wavevector_of_this_cell": {"lower TiN": 91.0, "upper MoSi2": 1.0}, "change_in_the_resistance_on_every_other_k_point_percent": 0.7}}, "range_across_methods_as_percent_of_their_mean": 16.4, "what_it_adds_to_a_via_of_10_by_10_nm_in_r²SCAN_ohm": 81.9, "specific_resistance_if_the_join_scattered_every_electron_at_random_from_r²SCAN's_leads_fOhm_m2": 5.0}, "adhesion": {"lower TiN | upper MoSi2": {"work_of_adhesion_J_m2": {"r²SCAN": 1.22, "PBEsol": 1.39, "RPBE": 0.77}, "work_functions_of_the_parted_faces_in_r²SCAN_eV": {"lower half": 2.76, "upper half": 4.13}}}, "other_low_forms": [{"r²SCAN_energy_over_the_given_form_J_m2": 0.007, "r²SCAN_specific_resistance_fOhm_m2": 7.42, "doubts": ["Some of these results are doubtful; see the notes after them."], "notes_on_the_results": {"doubts": ["In r²SCAN: a crystal has few channels. "]}}], "with_copper_for_comparison": {"TiN(001) | Cu(111)": {"specific_resistance_fOhm_m2": {"r²SCAN": 1.51, "PBEsol": 1.48, "LAK": 1.51}, "work_of_adhesion_J_m2": {"r²SCAN": 1.32, "PBEsol": 1.43, "RPBE": 0.7}}, "Cu(111) | MoSi2(110)": {"specific_resistance_fOhm_m2": {"r²SCAN": 14.8, "PBEsol": 13.5, "LAK": 16.3}, "work_of_adhesion_J_m2": {"r²SCAN": 2.84, "PBEsol": 3.14, "RPBE": 2.22}}}, "bonds_and_charges_in_r²SCAN": {"lower TiN | upper MoSi2": {"spacing_of_the_two_first_layers_A": 2.56, "their_ranges_of_heights_A": [0.43, 0.24], "pairs_of_the_two_materials": {"N-Si": {"shortest_A": 2.69}, "N-Mo": {"shortest_A": 2.42, "within_2.59_A": {"per_nm2": 1.9, "mean_A": 2.42}}, "Ti-Si": {"shortest_A": 2.66, "within_3.07_A": {"per_nm2": 13.1, "mean_A": 2.78}}, "Ti-Mo": {"shortest_A": 2.79, "within_3.48_A": {"per_nm2": 11.2, "mean_A": 3.03}}}, "atoms_at_the_interface": {"lower TiN": {"N": {"atoms": 12, "mean_bader_charge_e": -1.72}, "Ti": {"atoms": 12, "mean_bader_charge_e": 1.79}}, "upper MoSi2": {"Mo": {"atoms": 6, "mean_bader_charge_e": 0.16}, "Si": {"atoms": 12, "mean_bader_charge_e": -0.2}}}}, "the leads' deeper relaxed planes": {"lower TiN": {"N": {"atoms": 24, "mean_bader_charge_e": -1.82}, "Ti": {"atoms": 24, "mean_bader_charge_e": 1.84}}, "upper MoSi2": {"Mo": {"atoms": 12, "mean_bader_charge_e": 0.16}, "Si": {"atoms": 24, "mean_bader_charge_e": -0.08}}}, "net_bader_charge_e_per_nm2": {"lower TiN": 1.3, "upper MoSi2": -1.3}}, "notes": ["In r²SCAN, PBEsol and LAK: a crystal has few channels. "], "structure": {"about": "The relaxed slab. Its first 48 atoms and its next 36 are perfect crystal, which the lower and the upper lead continue.", "cell_A": [[9.0063, 0.0, 0.0], [2.6416, 11.8626, 0.0], [0.0, 0.0, 34.0]], "atoms_A": [["N", 7.28, 7.414, 8.619], ["N", 7.19, 10.38, 8.619], ["N", 4.458, 1.483, 8.619], ["N", 4.368, 4.448, 8.619], ["N", 4.278, 7.414, 8.619], ["N", 4.188, 10.38, 8.619], ["N", 1.456, 1.483, 8.619], ["N", 1.366, 4.448, 8.619], ["N", 10.282, 7.414, 8.619], ["N", 10.192, 10.38, 8.619], ["N", 7.46, 1.483, 8.619], ["N", 7.37, 4.448, 8.619], ["Ti", 5.824, 5.931, 8.619], ["Ti", 5.734, 8.897, 8.619], ["Ti", 3.002, 0.0, 8.619], ["Ti", 2.912, 2.966, 8.619], ["Ti", 2.822, 5.931, 8.619], ["Ti", 2.732, 8.897, 8.619], ["Ti", 0.0, 0.0, 8.619], ["Ti", 8.916, 2.966, 8.619], ["Ti", 8.826, 5.931, 8.619], ["Ti", 8.736, 8.897, 8.619], ["Ti", 6.004, 0.0, 8.619], ["Ti", 5.914, 2.966, 8.619], ["N", 5.824, 5.931, 6.5], ["N", 5.734, 8.897, 6.5], ["N", 3.002, 0.0, 6.5], ["N", 2.912, 2.966, 6.5], ["N", 2.822, 5.931, 6.5], ["N", 2.732, 8.897, 6.5], ["N", 0.0, 0.0, 6.5], ["N", 8.916, 2.966, 6.5], ["N", 8.826, 5.931, 6.5], ["N", 8.736, 8.897, 6.5], ["N", 6.004, 0.0, 6.5], ["N", 5.914, 2.966, 6.5], ["Ti", 4.368, 4.448, 6.5], ["Ti", 4.278, 7.414, 6.5], ["Ti", 4.188, 10.38, 6.5], ["Ti", 1.456, 1.483, 6.5], ["Ti", 1.366, 4.448, 6.5], ["Ti", 10.282, 7.414, 6.5], ["Ti", 10.192, 10.38, 6.5], ["Ti", 7.46, 1.483, 6.5], ["Ti", 7.37, 4.448, 6.5], ["Ti", 7.28, 7.414, 6.5], ["Ti", 7.19, 10.38, 6.5], ["Ti", 4.458, 1.483, 6.5], ["Mo", 6.449, 1.978, 24.324], ["Mo", 6.709, 9.886, 24.324], ["Mo", 4.327, 5.932, 24.324], ["Mo", 1.946, 1.978, 24.324], ["Mo", 2.206, 9.886, 24.324], ["Mo", 8.831, 5.932, 24.324], ["Si", 4.167, 0.653, 24.324], ["Si", 4.427, 8.561, 24.324], ["Si", 2.045, 4.607, 24.324], ["Si", 8.67, 0.653, 24.324], ["Si", 8.93, 8.561, 24.324], ["Si", 6.548, 4.607, 24.324], ["Si", 4.228, 3.303, 24.324], ["Si", 4.488, 11.211, 24.324], ["Si", 2.106, 7.257, 24.324], ["Si", 8.731, 3.303, 24.324], ["Si", 8.991, 11.211, 24.324], ["Si", 6.609, 7.257, 24.324], ["Mo", 7.64, 3.955, 26.588], ["Mo", 5.258, 0.001, 26.588], ["Mo", 5.518, 7.909, 26.588], ["Mo", 3.137, 3.955, 26.588], ["Mo", 0.755, 0.001, 26.588], ["Mo", 10.021, 7.909, 26.588], ["Si", 5.358, 2.63, 26.588], ["Si", 5.618, 10.538, 26.588], ["Si", 3.236, 6.584, 26.588], ["Si", 0.854, 2.63, 26.588], ["Si", 10.121, 10.538, 26.588], ["Si", 7.739, 6.584, 26.588], ["Si", 5.419, 5.28, 26.588], ["Si", 3.037, 1.326, 26.588], ["Si", 3.297, 9.234, 26.588], ["Si", 9.922, 5.28, 26.588], ["Si", 7.54, 1.326, 26.588], ["Si", 7.8, 9.234, 26.588], ["N", 2.711, 11.832, 15.143], ["N", 8.907, 2.948, 14.922], ["N", 8.826, 5.931, 14.805], ["N", 8.744, 8.914, 14.922], ["N", 5.935, 0.031, 15.143], ["N", 5.871, 3.003, 14.92], ["N", 5.841, 5.927, 14.869], ["N", 5.74, 8.792, 15.027], ["N", 3.003, 0.0, 14.881], ["N", 2.906, 3.071, 15.026], ["N", 2.804, 5.936, 14.868], ["N", 2.774, 8.86, 14.921], ["Ti", 10.314, 10.268, 15.043], ["Ti", 7.338, 1.595, 15.044], ["Ti", 7.345, 4.549, 14.969], ["Ti", 7.316, 7.43, 14.981], ["Ti", 7.137, 10.384, 15.086], ["Ti", 4.362, 1.548, 15.237], ["Ti", 4.379, 4.475, 14.869], ["Ti", 4.267, 7.389, 14.868], ["Ti", 4.285, 10.315, 15.237], ["Ti", 1.51, 1.478, 15.084], ["Ti", 1.328, 4.431, 14.986], ["Ti", 10.306, 7.312, 14.971], ["N", 10.195, 10.396, 12.921], ["N", 7.458, 1.467, 12.921], ["N", 7.369, 4.44, 12.851], ["N", 7.282, 7.425, 12.85], ["N", 7.19, 10.381, 12.91], ["N", 4.448, 1.479, 12.896], ["N", 4.36, 4.449, 12.828], ["N", 4.285, 7.414, 12.828], ["N", 4.198, 10.383, 12.896], ["N", 1.456, 1.481, 12.91], ["N", 1.363, 4.437, 12.851], ["N", 10.283, 7.423, 12.851], ["Ti", 8.758, 8.911, 12.887], ["Ti", 5.994, 0.002, 12.962], ["Ti", 5.911, 2.94, 12.857], ["Ti", 5.834, 5.924, 12.814], ["Ti", 5.737, 8.916, 12.87], ["Ti", 3.002, 0.0, 12.901], ["Ti", 2.908, 2.948, 12.87], ["Ti", 2.811, 5.938, 12.815], ["Ti", 2.734, 8.922, 12.857], ["Ti", 0.01, -0.003, 12.962], ["Ti", 8.895, 2.952, 12.887], ["Ti", 8.826, 5.931, 12.811], ["N", 8.736, 8.909, 10.742], ["N", 6.003, 0.001, 10.778], ["N", 5.91, 2.957, 10.735], ["N", 5.828, 5.932, 10.714], ["N", 5.736, 8.904, 10.754], ["N", 3.002, 0.0, 10.755], ["N", 2.909, 2.958, 10.754], ["N", 2.818, 5.931, 10.714], ["N", 2.736, 8.906, 10.735], ["N", 0.002, -0.002, 10.778], ["N", 8.916, 2.954, 10.742], ["N", 8.826, 5.931, 10.711], ["Ti", 7.28, 7.425, 10.718], ["Ti", 7.198, 10.386, 10.748], ["Ti", 4.46, 1.473, 10.715], ["Ti", 4.367, 4.44, 10.749], ["Ti", 4.278, 7.423, 10.749], ["Ti", 4.186, 10.39, 10.715], ["Ti", 1.448, 1.476, 10.748], ["Ti", 1.365, 4.437, 10.717], ["Ti", 10.276, 7.427, 10.714], ["Ti", 10.194, 10.393, 10.792], ["Ti", 7.458, 1.47, 10.791], ["Ti", 7.376, 4.436, 10.714], ["Mo", 5.515, 7.997, 17.489], ["Mo", 3.14, 3.869, 17.49], ["Mo", 3.323, 11.841, 17.485], ["Mo", 10.016, 7.929, 17.679], ["Mo", 7.645, 3.935, 17.677], ["Mo", 5.33, 0.023, 17.483], ["Si", 3.247, 6.58, 17.451], ["Si", 0.832, 2.624, 17.604], ["Si", 10.084, 10.475, 17.69], ["Si", 7.704, 6.519, 17.489], ["Si", 5.423, 2.688, 17.581], ["Si", 5.666, 10.618, 17.527], ["Si", 3.232, 9.177, 17.583], ["Si", 9.957, 5.348, 17.49], ["Si", 7.577, 1.389, 17.689], ["Si", 7.823, 9.24, 17.604], ["Si", 5.407, 5.284, 17.45], ["Si", 2.987, 1.247, 17.527], ["Mo", 6.703, 9.915, 19.79], ["Mo", 4.327, 5.932, 19.771], ["Mo", 1.951, 1.95, 19.79], ["Mo", 2.222, 9.911, 19.835], ["Mo", 8.83, 5.932, 19.799], ["Mo", 6.432, 1.953, 19.834], ["Si", 4.434, 8.563, 19.773], ["Si", 2.053, 4.604, 19.731], ["Si", 8.678, 0.642, 19.818], ["Si", 8.909, 8.545, 19.828], ["Si", 6.539, 4.618, 19.784], ["Si", 4.173, 0.665, 19.778], ["Si", 4.481, 11.199, 19.779], ["Si", 2.116, 7.246, 19.784], ["Si", 8.751, 3.319, 19.827], ["Si", 8.983, 11.222, 19.818], ["Si", 6.602, 7.261, 19.73], ["Si", 4.221, 3.301, 19.773], ["Mo", 5.252, -0.001, 22.069], ["Mo", 5.52, 7.912, 22.05], ["Mo", 3.135, 3.953, 22.05], ["Mo", 0.761, 0.003, 22.069], ["Mo", 10.025, 7.911, 22.066], ["Mo", 7.636, 3.953, 22.065], ["Si", 5.614, 10.543, 22.067], ["Si", 3.237, 6.582, 22.05], ["Si", 0.857, 2.63, 22.067], ["Si", 10.116, 10.536, 22.075], ["Si", 7.735, 6.583, 22.047], ["Si", 5.351, 2.638, 22.072], ["Si", 3.04, 1.322, 22.067], ["Si", 3.304, 9.226, 22.072], ["Si", 9.925, 5.281, 22.047], ["Si", 7.545, 1.329, 22.075], ["Si", 7.797, 9.235, 22.067], ["Si", 5.418, 5.282, 22.05]]}, "run_times": ["r²SCAN relaxation of a bulk crystal, in our DFT code (2 atoms): 6 s on 8 vCPUs (AMD EPYC).", "r²SCAN relaxation of a bulk crystal, in our DFT code (3 atoms): 16 s on 16 vCPUs (AMD EPYC).", "r²SCAN relaxation of the bulk crystals on their common plane lattice, in our DFT code (2 atoms): 80 s on 16 vCPUs (Intel Xeon 6975P-C).", "search for the stack's forms with the learned potentials PET-MAD-XS and PET-MAD, 2 runs (210 atoms): 1,073 to 1,570 s each on 16 vCPUs (AMD EPYC).", "r²SCAN relaxation of the stack, in our DFT code, 5 runs (208 to 210 atoms): 34 to 86 s each on one H100.", "r²SCAN single point of a strained bulk crystal, in our DFT code (2 atoms): 57 s on 16 vCPUs (AMD EPYC).", "r²SCAN single point, in our DFT code, 3 runs (120 to 210 atoms): 66 to 125 s each on one H100.", "r²SCAN relaxation of one of the parted halves, in our DFT code (120 atoms): 16 s on one H100.", "PBEsol relaxation of a bulk crystal, in our DFT code, 2 runs (2 to 3 atoms): 9 to 18 s each on 16 vCPUs (AMD EPYC).", "PBEsol single point, in our DFT code, 2 runs (120 to 210 atoms): 49 to 52 s each on one H100.", "RPBE relaxation of a bulk crystal, in our DFT code, 2 runs (2 to 3 atoms): 12 to 26 s each on 16 vCPUs (AMD EPYC).", "RPBE single point, in our DFT code, 2 runs (120 to 210 atoms): 32 to 58 s each on one H100.", "r²SCAN relaxation of one of the parted halves, in our DFT code (90 atoms): 74 s on 16 vCPUs (AMD EPYC).", "r²SCAN single point, in our DFT code (90 atoms): 2,594 s on 16 vCPUs (Intel Xeon).", "PBEsol single point, in our DFT code (90 atoms): 333 s on 16 vCPUs (AMD EPYC).", "RPBE single point, in our DFT code (90 atoms): 1,185 s on 16 vCPUs (Intel Xeon).", "r²SCAN transmission in our DFT code, 2 runs (420 atoms): 205 to 278 s each on one H100.", "PBEsol transmission in our DFT code (420 atoms): 193 s on one H100.", "LAK transmission in our DFT code (420 atoms): 263 s on one H100."]}